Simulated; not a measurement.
{"material": "amorphous SiO₂/largely crystalline HfO₂ with an oxide layer of 50% La and 50% Nb", "family": "dipole layers between amorphous silica and largely crystalline hafnia", "design": {"dopant": "La", "codopant": "Nb", "share": 50}, "added_cations_1e14_per_cm2": {"La": 3.63, "Nb": 3.63}, "method": "Learned potentials made this structure. NEP89 quenched the two films, and PET-MAD relaxed them, and then, with every mass set to 25 u, melted the middle of the stack at 5000 K, held it at 3200 K for 4.5 ps, cooled it to 1400 K in 9 ps and then to 100 K, and relaxed it. r²SCAN at 500 eV (PAW, Γ point, dipole correction) then relaxed it for up to 12 steps, towards 0.12 eV/Å. Atoms tagged 0 stayed where the potentials put them, and those tagged 2 moved as one body. The undoped stacks' and crystalline oxides' values were calculated beforehand in the DFT code, with the same PAW files. A threshold shift is the vacuum step of a blank, which is the same stack with a layer of HfO₂, less this stack's.", "check_against_measurements": "This method missed its check: for six elements, differences between mean shifts were 0.32 V off, where 0.25 was allowed and predicting no change gives 0.44. That supports a large change's direction, and not its size. The other quantities are unchecked. No measured shift was compared for Nb.", "limits": "There is no silicon channel, gate metal or fixed charge, and the layer was put at the interface by hand. The potentials have no explicit long-range electrostatics. PET-MAD's energies favour large dipoles more than r²SCAN's do, so it probably exaggerates differences between layers. The slab's free faces can set its gap. The melt's height is fixed by an assumed volume for each oxide, which the added thickness mostly repeats.", "note": "This is one small glass. Its step scatters from glass to glass by 0.6 to 1.2 V, depending on the layer, so only the mean of many is a prediction. A state's shares are as the DFT code divides it among the atoms, and another division would give other shares.", "zero_of_the_shifts": "The blank only adds HfO₂ to HfO₂, which should shift nothing, yet its vacuum step lies 0.26 ± 0.05 V from that of the stack with no layer, for an unknown cause. So the zero of these shifts is unsure by about that much, and those from the blank were mostly more negative than the measured ones.", "threshold_shift_of_all_cells_V": {"mean": -0.347, "standard_error": 0.067, "cells": 127, "mean_from_the_stack_with_no_layer": -0.077}, "r2SCAN": {"vacuum_step_hafnia_less_silica_eV": 0.14, "slab_gap_eV": 3.143, "highest_filled_state_shares": {"Si": 0.0, "O": 0.95, "Hf": 0.05, "Nb": 0.0, "La": 0.0}, "lowest_empty_state_shares": {"Si": 0.01, "O": 0.31, "Hf": 0.02, "Nb": 0.65, "La": 0.01}, "threshold_shift_V": -1.746, "largest_force_left_eV_per_angstrom": 0.084, "dopants": {"La": {"effective_coordination_number": 6.12, "oxygen_bond_angstrom": 2.426, "share_of_its_oxygens_on_Si": 0.26, "share_of_its_oxygens_on_Hf": 0.61}, "Nb": {"effective_coordination_number": 4.83, "oxygen_bond_angstrom": 1.913, "share_of_its_oxygens_on_Si": 0.16, "share_of_its_oxygens_on_Hf": 0.53}}, "Si_O_Si_bridges": 43, "oxygens_on_one_Si": 9, "O_O_bonds": 0}, "structure_from_the_learned_potentials": {"cell_angstrom": [10.5, 10.5, 30.0], "elements": "Si Si O O Si O O Si O Si Si Si O O O O Si Si O O O O Si O O O O O Si O Si O O O O O Si O Si O Si O O O O O O O O O Si O Si Si Si Si O Si O O O O O Si Si O O O O O O Si O Hf O Hf O O O O O O O O O Hf O Hf Hf O O O O O O Hf Hf O Hf Hf O O O O O O Hf Hf O Hf Hf Hf O O Hf O Hf O O Hf O Hf O O Hf Hf O Hf O O O O O O Hf O O O O Hf O Hf O O O O O O O Nb Nb O O O La La O O La O Nb O Nb O O La O O", "tags": "011000010001101000101101010110100101011010111000000101110001111011010101222121111121211212211212111121122221112122212222222212112221112211221111111111111111111111111111", "positions_angstrom": [[4.136, 7.156, 6.526], [8.758, 8.686, 13.063], [8.047, 3.202, 11.668], [8.192, 3.64, 8.844], [0.783, 10.255, 6.178], [3.46, 0.611, 9.21], [5.888, 6.121, 8.745], [4.082, 6.259, 11.788], [10.328, 5.417, 8.123], [1.398, 2.364, 6.672], [1.23, 7.497, 6.097], [6.347, 7.577, 12.566], [9.518, 7.74, 11.914], [1.045, 3.868, 6.248], [2.274, 3.465, 10.244], [9.166, 0.664, 9.043], [3.33, 0.616, 7.603], [4.938, 7.411, 9.142], [7.592, 7.634, 13.646], [4.761, 0.127, 7.064], [7.498, 0.548, 20.058], [2.37, 5.958, 15.78], [5.347, 4.935, 7.723], [3.268, 0.659, 11.803], [4.253, 4.158, 8.632], [9.686, 9.168, 14.237], [7.31, 9.97, 7.279], [0.915, 6.645, 10.454], [8.646, 7.038, 10.683], [4.71, 5.647, 6.407], [8.618, 3.87, 10.384], [0.608, 2.029, 8.053], [0.932, 1.259, 5.543], [0.5, 0.792, 13.359], [3.703, 7.352, 8.085], [4.319, 4.816, 11.182], [5.804, 9.42, 7.348], [4.724, 2.454, 10.501], [0.807, 6.305, 15.462], [8.168, 1.87, 6.898], [10.393, 1.621, 9.41], [9.794, 10.191, 6.774], [0.867, 1.284, 10.669], [5.744, 0.246, 10.954], [2.628, 6.397, 12.394], [0.265, 6.257, 5.654], [1.03, 7.616, 7.727], [5.348, 8.243, 6.279], [2.071, 10.156, 7.196], [5.714, 8.797, 8.851], [7.937, 3.423, 7.271], [10.171, 3.178, 10.109], [8.584, 0.428, 7.522], [1.058, 2.912, 11.142], [3.866, 3.733, 10.122], [1.158, 7.058, 12.174], [6.418, 3.913, 7.094], [10.377, 4.962, 6.561], [2.784, 7.264, 5.669], [4.325, 7.374, 10.623], [1.427, 8.669, 12.173], [8.874, 5.434, 10.784], [10.157, 5.139, 15.699], [0.256, 6.779, 8.892], [4.318, 0.912, 10.586], [7.108, 7.371, 11.094], [2.973, 2.084, 6.973], [9.293, 7.509, 9.275], [0.846, 8.879, 5.327], [0.538, 6.563, 13.71], [8.918, 4.305, 6.316], [6.36, 10.394, 12.442], [3.58, 0.286, 24.609], [10.2, 7.284, 23.145], [6.066, 2.035, 22.845], [8.513, 5.55, 20.526], [6.064, 5.534, 22.852], [4.692, 7.564, 21.025], [7.333, 7.305, 20.806], [1.784, 5.71, 18.64], [4.824, 1.999, 18.884], [5.707, 0.222, 17.038], [0.815, 9.033, 22.853], [4.714, 8.849, 15.521], [0.812, 5.535, 22.859], [0.319, 7.238, 18.651], [4.493, 9.044, 19.046], [2.287, 2.035, 24.237], [5.814, 3.985, 19.179], [8.828, 3.783, 24.614], [8.789, 2.04, 22.65], [7.028, 5.695, 19.019], [4.55, 5.633, 19.377], [3.542, 2.042, 22.653], [6.967, 8.844, 18.888], [10.2, 3.784, 23.142], [3.629, 1.96, 20.634], [10.068, 3.89, 20.944], [8.332, 4.994, 16.877], [8.789, 2.086, 20.542], [6.065, 9.034, 22.85], [8.012, 6.828, 16.756], [9.889, 7.197, 20.745], [3.54, 9.032, 22.657], [3.578, 3.784, 24.612], [8.786, 5.533, 22.657], [2.286, 5.533, 24.242], [3.235, 9.09, 20.576], [1.773, 8.386, 19.405], [8.514, 9.027, 20.421], [2.286, 9.033, 24.24], [5.797, 0.091, 19.066], [8.828, 0.287, 24.604], [8.827, 7.284, 24.615], [7.535, 9.033, 24.238], [4.813, 0.253, 20.968], [10.203, 0.285, 23.137], [6.387, 3.783, 24.663], [3.537, 5.533, 22.655], [7.537, 2.035, 24.234], [3.577, 7.283, 24.61], [4.953, 0.285, 23.139], [6.39, 0.286, 24.663], [1.137, 3.783, 24.669], [0.687, 3.894, 18.908], [7.535, 5.533, 24.24], [4.135, 1.831, 15.662], [3.178, 2.512, 17.369], [1.14, 0.285, 24.663], [1.137, 7.286, 24.673], [6.387, 7.285, 24.666], [9.089, 2.218, 14.687], [0.443, 0.54, 16.397], [9.848, 0.231, 20.974], [4.949, 3.784, 23.138], [8.789, 9.03, 22.655], [4.357, 4.137, 17.336], [5.113, 7.127, 17.511], [0.815, 2.036, 22.85], [4.95, 7.282, 23.139], [4.839, 3.538, 20.997], [3.504, 5.912, 17.483], [9.646, 8.938, 18.777], [7.483, 3.655, 20.454], [7.567, 4.374, 15.141], [1.423, 3.302, 17.138], [0.479, 7.425, 16.634], [7.956, 9.895, 12.309], [2.684, 10.118, 14.507], [5.722, 7.222, 19.45], [3.975, 10.421, 16.004], [0.785, 3.511, 12.535], [2.329, 2.832, 19.417], [9.653, 5.363, 18.693], [0.711, 0.2, 18.742], [6.728, 2.166, 15.57], [7.133, 3.436, 17.649], [5.29, 6.416, 12.867], [6.895, 8.6, 16.288], [6.158, 0.892, 13.646], [1.932, 10.337, 12.877], [2.285, 0.353, 20.526], [9.746, 0.516, 15.086], [9.942, 2.247, 18.91], [8.153, 0.138, 15.977], [9.244, 4.252, 13.582], [5.575, 8.968, 12.709], [2.916, 0.385, 17.514]]}, "structure_after_r2SCAN": {"cell_angstrom": [10.5, 10.5, 30.0], "elements": "Si Si O O Si O O Si O Si Si Si O O O O Si Si O O O O Si O O O O O Si O Si O O O O O Si O Si O Si O O O O O O O O O Si O Si Si Si Si O Si O O O O O Si Si O O O O O O Si O Hf O Hf O O O O O O O O O Hf O Hf Hf O O O O O O Hf Hf O Hf Hf O O O O O O Hf Hf O Hf Hf Hf O O Hf O Hf O O Hf O Hf O O Hf Hf O Hf O O O O O O Hf O O O O Hf O Hf O O O O O O O Nb Nb O O O La La O O La O Nb O Nb O O La O O", "tags": "011000010001101000101101010110100101011010111000000101110001111011010101222121111121211212211212111121122221112122212222222212112221112211221111111111111111111111111111", "positions_angstrom": [[4.136, 7.156, 6.526], [8.795, 8.749, 12.908], [8.0, 3.194, 11.625], [8.192, 3.64, 8.844], [0.783, 10.255, 6.178], [3.46, 0.611, 9.21], [5.888, 6.121, 8.745], [4.112, 6.264, 11.792], [10.328, 5.417, 8.123], [1.398, 2.364, 6.672], [1.23, 7.497, 6.097], [6.358, 7.618, 12.465], [9.494, 7.778, 11.772], [1.045, 3.868, 6.248], [2.285, 3.505, 10.218], [9.166, 0.664, 9.043], [3.33, 0.616, 7.603], [4.938, 7.411, 9.142], [7.617, 7.725, 13.518], [4.761, 0.127, 7.064], [7.509, 0.539, 19.704], [2.376, 5.948, 15.484], [5.347, 4.935, 7.723], [3.326, 0.651, 11.79], [4.253, 4.158, 8.632], [9.784, 9.219, 14.026], [7.31, 9.97, 7.279], [0.927, 6.602, 10.404], [8.624, 7.027, 10.606], [4.71, 5.647, 6.407], [8.612, 3.863, 10.372], [0.608, 2.029, 8.053], [0.932, 1.259, 5.543], [0.432, 0.855, 13.121], [3.703, 7.352, 8.085], [4.37, 4.826, 11.185], [5.804, 9.42, 7.348], [4.726, 2.47, 10.497], [0.81, 6.325, 15.259], [8.168, 1.87, 6.898], [10.402, 1.616, 9.409], [9.794, 10.191, 6.774], [0.935, 1.299, 10.619], [5.8, 0.264, 10.746], [2.648, 6.391, 12.356], [0.265, 6.257, 5.654], [1.03, 7.616, 7.727], [5.348, 8.243, 6.279], [2.071, 10.156, 7.196], [5.714, 8.797, 8.851], [7.937, 3.423, 7.271], [10.165, 3.156, 10.116], [8.584, 0.428, 7.522], [1.084, 2.934, 11.123], [3.88, 3.753, 10.131], [1.2, 7.06, 12.069], [6.418, 3.913, 7.094], [10.377, 4.962, 6.561], [2.784, 7.264, 5.669], [4.324, 7.373, 10.614], [1.444, 8.666, 11.968], [8.892, 5.428, 10.749], [10.147, 5.182, 15.539], [0.256, 6.779, 8.892], [4.339, 0.924, 10.557], [7.082, 7.328, 10.995], [2.973, 2.084, 6.973], [9.28, 7.491, 9.201], [0.846, 8.879, 5.327], [0.495, 6.582, 13.53], [8.918, 4.305, 6.316], [6.406, 10.434, 12.238], [3.605, 0.259, 24.248], [10.225, 7.257, 22.785], [6.091, 2.008, 22.484], [8.526, 5.521, 20.196], [6.088, 5.507, 22.492], [4.731, 7.54, 20.661], [7.356, 7.276, 20.419], [1.8, 5.681, 18.32], [4.813, 1.988, 18.538], [5.692, 0.23, 16.704], [0.839, 9.005, 22.492], [4.659, 8.843, 15.187], [0.837, 5.508, 22.498], [0.348, 7.217, 18.4], [4.513, 9.02, 18.674], [2.312, 2.008, 23.876], [5.804, 3.954, 18.862], [8.853, 3.756, 24.253], [8.814, 2.013, 22.289], [7.05, 5.66, 18.631], [4.569, 5.623, 19.041], [3.567, 2.014, 22.292], [6.977, 8.852, 18.548], [10.224, 3.757, 22.782], [3.626, 1.932, 20.279], [10.084, 3.853, 20.594], [8.272, 5.063, 16.68], [8.795, 2.083, 20.188], [6.089, 9.006, 22.489], [8.09, 6.918, 16.513], [9.92, 7.159, 20.425], [3.565, 9.005, 22.296], [3.603, 3.757, 24.251], [8.811, 5.506, 22.296], [2.311, 5.506, 23.881], [3.28, 9.066, 20.233], [1.808, 8.361, 19.109], [8.52, 9.042, 20.073], [2.31, 9.006, 23.88], [5.805, 0.088, 18.731], [8.853, 0.26, 24.243], [8.852, 7.257, 24.255], [7.56, 9.006, 23.877], [4.843, 0.237, 20.607], [10.228, 0.258, 22.776], [6.412, 3.756, 24.302], [3.562, 5.506, 22.295], [7.562, 2.008, 23.873], [3.602, 7.256, 24.25], [4.977, 0.258, 22.778], [6.414, 0.259, 24.302], [1.162, 3.756, 24.308], [0.689, 3.869, 18.548], [7.56, 5.506, 23.88], [4.077, 1.806, 15.313], [3.157, 2.51, 17.024], [1.164, 0.258, 24.303], [1.162, 7.259, 24.312], [6.412, 7.258, 24.305], [9.068, 2.325, 14.512], [0.399, 0.629, 16.166], [9.855, 0.226, 20.618], [4.974, 3.757, 22.777], [8.814, 9.003, 22.294], [4.367, 4.115, 16.991], [5.156, 7.084, 17.156], [0.84, 2.009, 22.489], [4.974, 7.255, 22.779], [4.839, 3.51, 20.645], [3.53, 5.891, 17.164], [9.673, 8.918, 18.478], [7.488, 3.653, 20.125], [7.515, 4.489, 14.923], [1.425, 3.315, 16.774], [0.53, 7.472, 16.385], [7.999, 9.953, 12.142], [2.519, 10.083, 14.356], [5.756, 7.214, 19.093], [3.967, 10.416, 15.726], [0.833, 3.568, 12.501], [2.298, 2.775, 19.062], [9.663, 5.35, 18.398], [0.727, 0.189, 18.478], [6.686, 2.238, 15.294], [7.136, 3.386, 17.367], [5.313, 6.473, 12.862], [6.868, 8.607, 15.977], [6.142, 0.969, 13.382], [1.863, 10.347, 12.718], [2.321, 0.319, 20.225], [9.726, 0.608, 14.845], [9.929, 2.239, 18.55], [8.093, 0.154, 15.609], [9.256, 4.354, 13.457], [5.613, 9.02, 12.518], [2.91, 0.387, 17.228]]}, "run_times": ["melt and quench of 2 cells with the learned potential PET-MAD, 64 runs (168 atoms): 2,417 to 5,120 s each on 4 vCPUs (AMD EPYC, Intel Xeon).", "r²SCAN relaxation, 127 runs (168 atoms): 125 to 1,059 s each on 16 vCPUs (AMD EPYC, Intel Xeon).", "HSE06 single point, 4 runs (168 atoms): 414 to 1,059 s each on 16 vCPUs (AMD EPYC, Intel Xeon)."]}